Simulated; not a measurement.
{"formula": "EuIn4", "space_group": "C2/m", "property": "optical response and colour of a metal", "method": {"name": "r²SCAN", "program": "dft", "known_error": "In our tests on 21 metals, its reflectance near 633 nm missed the measured one by 4 percentage points in the median, but by 19 to 28 in copper, TiN and AuAl₂, and in an earlier test by 38 in VN."}, "notes": ["The spectrum is that of independent particles, without local fields or spin–orbit coupling. The free electrons' damping isn't calculated, but taken as 0.1 eV. The transitions between bands are smeared by 0.1 eV, and their lifetimes, which would smooth peaks and dips, are left out.", "A reflectance is a flat surface's at normal incidence, and the colour is that of its mirror reflection in daylight. They and ε are means over polarisations. The film is free-standing and has that mean ε, and the sunlight is AM1.5G. The sphere is far smaller than the wavelength, and a value for a range is a mean over photon energy. The dip is the lowest clear local minimum from 390 to 750 nm, and its place is only rough.", "These are the figures of the magnetic order that is given, and can change much with that order. The plasma energy and colour can be far off if the moments are false. r²SCAN misplaces the f levels of Eu, so the transitions from or to them are unreliable.", "The lowest plasmon is taken as the first energy at which ε₁ rises through zero with an ε₂ under 2, or under 5 if that zero is sharp. The strongest peak of energy loss can lie far higher. Over 8 eV ε₁ often grazes zero, so the plasmon can be many eV wide, and another zero could have counted. Its energy hasn't been tested against measurement.", "The remaining notes are on the crystal's structure and ground state.", "r²SCAN puts Eu's filled 4f levels too high, which narrows the gap of a compound of divalent Eu or closes it, and its volume can be 5% too small.", "r²SCAN can choose the wrong magnetic order in a metal."], "caution": "The crystal's structure or ground state is in some doubt; see the notes after the results.", "values": {"unscreened_plasma_energy_of_free_electrons_eV": 3.21, "least_unscreened_plasma_energy_over_polarisations_eV": 3.06, "polarisation_of_plasmon_and_onset": "in the direction in which the crystal conducts best", "lowest_plasmon_eV": 11.31, "interband_onset_eV": null, "reflectance_percent": {"450 nm": 66, "550 nm": 65, "633 nm": 64, "650 nm": 63}, "permittivity_at_633_nm": {"ε1": -4.3, "ε2": 32}, "dip_in_reflectance": {"wavelength_nm": 740, "reflectance_percent": 61}, "interband_ε2": {"0.5 eV": 76, "0.75 eV": 56, "1 eV": 51, "1.25 eV": 38, "1.5 eV": 33, "2 eV": 31, "3 eV": 16, "5 eV": 3.5}, "plasmonic_quality_−ε1/ε2_at_633_nm": 0.14, "colour_CIELAB": {"L*": 84, "a*": 0, "b*": -1, "C*": 1}, "sunlight_absorbed_by_an_opaque_piece_percent": 35, "daylight_through_a_10_nm_film_percent": 14, "width_of_hyperbolic_range_eV": 0.0, "absorption_of_a_small_sphere_in_water_um2_per_um3": {"400 to 700 nm": 11, "700 to 1350 nm": 3.8}, "mean_interband_ε2_from_800_to_2500_nm": 49}, "structure": {"cell": {"a": 12.458, "b": 4.905, "c": 9.81, "beta": 111.87}, "sites": [["Eu", "4i", 0.1452, 0, 0.1967], ["In", "4i", 0.1727, 0, 0.8547], ["In", "4i", 0.177, 0, 0.5549], ["In", "4i", 0.4264, 0, 0.0846], ["In", "4i", 0.4393, 0, 0.599]], "relaxed_in": "r²SCAN", "starting_structure": "a measured one from the Crystallography Open Database"}, "ground_state": {"method": "r²SCAN", "program": "dft", "energy_above_hull_meV_per_atom": 0, "magnetic_order": "ferromagnetic", "kind_of_order_is_decided_in_this_method": false}, "notes_on_the_results": {"notes": ["The free electrons' plasma energy is 3.21 eV (3.4 along b, 3.1 at 10° from c and 3.1 nearly perpendicular to the bc plane). The plasmon is given for light polarised in the direction in which the crystal conducts best. With the transitions between bands, the lowest plasmon lies at 11.31 eV, where that polarisation's ε₁ rises through zero and ε₂, with the free electrons' part, is 0.25.", "For light polarised in the direction in which the crystal conducts best, the ε₂ of the transitions between bands is already over 1 at 0.3 eV, the lowest energy that is looked at, so no onset is given. A clear window, in which it stays under 1 just above the plasmon, is looked for only where the plasmon lies under 5 eV.", "At 633 nm, by axis, ε is −11 + 31i at 40° from a, −4.4 + 27i along b and 2.7 + 37i at 18° from c. Depending on the polarisation, the reflectance runs from 61 to 67%, a contrast of 6 points.", "The absorption of a small sphere of it in water has no strong, clear peak between 0.5 and 5 eV, but rises to 127 μm² per μm³ by 5 eV. The sphere's plasmon needs ε₁ near −3.5 and a small ε₂.", "From 0.34 eV to 2.08 eV, ε₁ is negative for one polarisation and positive for another. But to count as hyperbolic it has to be larger in size than ε₂ in both, and no such range is 0.05 eV wide. Within that stretch it comes nearest at 1.16 eV, where ε is −15 + 39i along b and 16 + 37i at 6° from c.", "The remaining notes are on the crystal's structure and ground state.", "Learned potentials relaxed some other structures of this formula and put them higher, and DFT didn't calculate them, so one may still be lower.", "The magnetic order is undecided, since the lowest states are too close to rank with confidence."]}, "run_times": {"this_property": ["r²SCAN single point with independent-particle optics (10 atoms, 384 k-points, 100 empty bands, spin-polarised): 2.7 h on 16 vCPUs (AMD EPYC)."]}}